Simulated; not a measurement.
{"formula": "LiPb2BiTe4", "space_group": "P2/m", "property": "Bader charges", "method": {"name": "r²SCAN+rVV10, with Bader's analysis of the density", "program": "our DFT code", "known_error": "In our tests on over 100 crystals, our DFT code's and VASP's mean charges of an element differed by 0.01 e in the median, and by about 0.3 e at most, in perchlorates, where our DFT code's match a calculation with all the electrons."}, "notes": ["Sites are numbered by element in the order of the structure's list, and are given only where an element's atoms differ by 0.05 e or more.", "A Bader charge is not an oxidation state: in a salt it's usually smaller, and in an alloy it also counts how the atoms share the space.", "Our own script averages the atoms' charges, and gives any maximum of the density on a bond between two like atoms of a non-metal or metalloid to those atoms.", "The values leave out spin–orbit coupling.", "The remaining notes are on the crystal's structure and ground state.", "Without spin–orbit coupling, the gap in r²SCAN+rVV10 of a compound of Pb, Bi or Po can be far wider than the real one, as it is in PbTe and Bi₂Te₃.", "With spin–orbit coupling a gap in r²SCAN+rVV10 is usually too narrow, so it needn't be nearer the real one than the gap without."], "structure": {"cell": {"a": 7.711, "b": 4.489, "c": 7.744, "beta": 108.99}, "sites": [["Li", "1a", 0, 0, 0], ["Pb", "1f", 0, 0.5, 0.5], ["Pb", "1g", 0.5, 0, 0.5], ["Bi", "1e", 0.5, 0.5, 0], ["Te", "2m", 0.246, 0, 0.7652], ["Te", "2n", 0.2401, 0.5, 0.2353]], "relaxed_in": "r²SCAN+rVV10", "starting_structure": "a calculated one from the Alexandria database"}, "values": {"mean_charges_e": {"Li": 0.9, "Pb": 0.76, "Bi": 0.82, "Te": -0.81}, "charges_of_unlike_sites_e": {"Te1": -0.74, "Te2": -0.87}, "mean_basin_volumes_Å3": {"Li": 4.4, "Pb": 27.2, "Bi": 26.7, "Te": 42.0}}, "ground_state": {"method": "r²SCAN+rVV10", "program": "our DFT code", "energy_above_hull_meV_per_atom": 32, "magnetic_order": "none"}, "notes_on_the_results": {"notes": ["The remaining notes are on the crystal's structure and ground state.", "Spin–orbit coupling takes the ground state's density of states at the Fermi level from 0.00 to 0.05 per eV per atom."]}, "run_times": {"this_property": ["Our DFT code, r²SCAN+rVV10 single point with Bader charges (8 atoms, 144 k-points): 33 s on 4 vCPUs (Intel Xeon)."]}}